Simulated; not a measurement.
{"formula": "K2LaBiTe4", "space_group": "P2/m", "property": "Bader charges", "method": {"name": "r²SCAN+rVV10, with Bader's analysis of the density", "program": "our DFT code", "known_error": "In our tests on over 100 crystals, our DFT code's and VASP's mean charges of an element differed by 0.01 e in the median, and by about 0.3 e at most, in perchlorates, where our DFT code's match a calculation with all the electrons."}, "notes": ["Sites are numbered by element in the order of the structure's list, and are given only where an element's atoms differ by 0.05 e or more.", "A Bader charge is not an oxidation state: in a salt it's usually smaller, and in an alloy it also counts how the atoms share the space.", "Our own script averages the atoms' charges, and gives any maximum of the density on a bond between two like atoms of a non-metal or metalloid to those atoms.", "The values leave out spin–orbit coupling.", "The remaining notes are on the crystal's structure and ground state.", "Without spin–orbit coupling, the gap in r²SCAN+rVV10 of a compound of Pb, Bi or Po can be far wider than the real one, as it is in PbTe and Bi₂Te₃.", "With spin–orbit coupling a gap in r²SCAN+rVV10 is usually too narrow, so it needn't be nearer the real one than the gap without."], "structure": {"cell": {"a": 8.001, "b": 4.612, "c": 8.545, "beta": 108.18}, "sites": [["K", "1a", 0, 0, 0], ["K", "1e", 0.5, 0.5, 0], ["La", "1f", 0, 0.5, 0.5], ["Bi", "1g", 0.5, 0, 0.5], ["Te", "2m", 0.2456, 0, 0.7196], ["Te", "2n", 0.267, 0.5, 0.2833]], "relaxed_in": "r²SCAN+rVV10", "starting_structure": "a calculated one from the Alexandria database"}, "values": {"mean_charges_e": {"K": 0.79, "La": 1.76, "Bi": 0.92, "Te": -1.06}, "charges_of_unlike_sites_e": {"Te1": -1.14, "Te2": -0.99}, "mean_basin_volumes_Å3": {"K": 22.7, "La": 23.7, "Bi": 27.0, "Te": 50.9}}, "ground_state": {"method": "r²SCAN+rVV10", "program": "our DFT code", "energy_above_hull_meV_per_atom": 11, "magnetic_order": "none"}, "run_times": {"this_property": ["Our DFT code, r²SCAN+rVV10 single point with Bader charges (8 atoms, 140 k-points): 47 s on 4 vCPUs (Intel Xeon)."]}}